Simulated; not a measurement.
{"formula": "EuCo3O6", "space_group": "C2/m", "property": "magnetic ground state among collinear orders", "method": {"name": "r²SCAN+U (U = 2.3 eV on Co)", "program": "dft", "known_error": "On oxides and halides with a U in our tests, it told rightly whether a magnet has a net moment or is an antiferromagnet in 158 of 184, missed measured ordered moments by 0.3 μB on average, and gave an order to 10 of 11 that really have none. Its competing phases and elements may have used any of our builds. Put on one zero, their energies agreed within 0.13 meV per atom in nine of ten, but about one magnetic run in fifty ended in another state."}, "notes": ["The moments are spins alone, and a site's is that within a sphere whose radius is about 0.4 of its atom's shortest bond.", "A label such as O2 counts that element's sites, in the structure's order.", "The polarisation is averaged over about 0.1 eV.", "r²SCAN can make the volume of a compound of divalent Eu 5% too small. It also binds trivalent Eu too weakly, by about 0.6 eV for each Eu atom beyond its usual error, in our test against measurement."], "caution": "Some of these results are doubtful; see the notes after them.", "values": {"magnetic_order": "ferromagnetic", "kind_of_order_is_decided_in_this_method": false, "net_moment_μB_per_formula_unit": 6.0, "magnetisation_T": 0.63, "site_moments_μB": {"Eu": 6.02, "O2": -0.03}, "spin_polarisation_at_fermi_level_percent": 96, "whole_band_gap_of_the_insulating_spin_eV": 2.85, "list_of_orders": [{"order": "parallel spins", "energy_meV_per_magnetic_atom": 0}, {"order": "spins opposed in half of the Co2–Co2 pairs at 2.81 Å and 1/3 at 5.62 Å (1.7 μB on only 2/3 of the Co)", "energy_meV_per_magnetic_atom": 1665}, {"order": "spins opposed in all of the Co2–Co2 pairs at 2.81 Å, 2/3 of the Co1–Co2 pairs at 2.82 Å and 2/3 of the Co2–Co2 pairs at 5.62 Å (1.8 μB on Co)", "energy_meV_per_magnetic_atom": 2109}, {"order": "Co opposed to Eu (1.7 μB on Co)", "energy_meV_per_magnetic_atom": 2553}]}, "structure": {"cell": {"a": 4.886, "b": 8.444, "c": 5.65, "beta": 107.26}, "sites": [["Eu", "2a", 0, 0, 0], ["Co", "2d", 0, 0.5, 0.5], ["Co", "4h", 0, 0.1675, 0.5], ["O", "4i", 0.229, 0, 0.6849], ["O", "8j", 0.2324, 0.3345, 0.6864]], "relaxed_in": "r²SCAN+U (U = 2.3 eV on Co)", "starting_structure": "a guess, made by putting other elements into another crystal's structure, and relaxing or resizing it with learned potentials"}, "ground_state": {"method": "r²SCAN+U", "program": "dft", "energy_above_hull_meV_per_atom": 23}, "notes_on_the_results": {"notes": ["By their coarse meshes of k-points, the list's energies can be several meV off.", "Its Eu has a moment of about 6 μB, which marks it as trivalent, or nearly so. The real trivalent ion has no moment in its ground state, since its orbital moment, which is left out here, cancels its spin. r²SCAN+U also puts its one empty majority-spin 4f level at or just above the Fermi level, which closes any real gap or makes it far too narrow.", "The magnetic order is undecided, since the states that were compared may fill their orbitals differently. The values are for the one that ends lowest.", "This is the lowest state found from 24 collinear starts. The list's distances and energies, per Eu, are from rougher runs with fewer k-points, on the structure relaxed from parallel spins. With the two compared states relaxed and with the full k-points, the best other state lies 1170 meV per Eu higher. The list leaves out further states, from +2129 up.", "The best other state, which lay at +1665 meV per Eu in the rougher runs, has relaxed into a structure that differs from the ground state's by a strain of up to 5.8% and shifts of up to 0.11 Å. A start with parallel spins that is relaxed from there reaches no clearly lower form.", "In our runs on such 4f spins, the parallel order and the best opposed one mostly lie within a few meV, so a difference this large probably comes from another filling of the 4f orbitals. So the order is in doubt.", "A run that starts from free atoms' orbitals, with high parallel spins, ends instead in another metallic state. That lies 341 meV per atom above the lowest state that a search of the orbitals finds, with both on a starting guess that a learned potential had relaxed and DFT hadn't.", "It is a half-metal, with its gap in the minority spin. r²SCAN puts europium's filled 4f states too high, which often closes a gap, and then makes its magnetic order and spin polarisation unreliable. In that functional the crystal's electrons nearly fill whole bands, so the real one may well be a semiconductor."]}}